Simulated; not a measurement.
{"film": "amorphous In–Ga–Zn oxide (In:Ga:Zn = 3:2:1)", "defect": "two H in an oxygen vacancy", "method": "Plane-wave PAW DFT in VASP 6.6.1, with the potentials In_d, Ga_d_GW, Zn, O and H, at 450 eV, in a periodic amorphous cell of about 72 metal atoms, made self-consistent at the one k-point (¼, ¼, ¼). Each run begins with a rough one in PBEsol, which in a charged cell gives a BRMIX warning, as it starts from neutral atoms. Every run is a single point at a structure that r²SCAN relaxed in our DFT code, in a cell that a learned potential had quenched. A defect's structure is a minimum from a search about one site. It needn't be the lowest there, nor its charge the stable one. The cell has one defect for about 100 O, and a uniform background cancels any charge. Its O are matched to the perfect film's by the least movement, which also names any vacant site, and a distance from the defect is from the nearest of that site and its H. r²SCAN and LAK are meta-GGAs, and HSE06 is a screened hybrid. A quadrupole coupling, as NMR sees it, is C_Q = eQV_zz/h, where V_zz is the largest principal value in size of the electric field gradient at the nucleus, with the atoms at rest and no spin. η is that tensor's asymmetry, from 0 to 1, and near 1 the sign of C_Q means little. Q is 2.85783 for ²H, −25.58 for ¹⁷O, 772 for ¹¹⁵In, 107 for ⁷¹Ga and 122 for ⁶⁷Zn, in mb (Pyykkö, Mol. Phys. 116, 1328, 2018), the last good to 8%. The cores are frozen, so their polarisation is left out. The atoms described are any H, any hydroxyl's O, the nearest metal to any H on metal and, where electrons are trapped, the nearby metal or pair of metals whose spheres gain most s electrons in r²SCAN. Beside an H, those must also match the metals that hold the electrons in our DFT code. If that leaves no O or no metal, the most changed one is added, which is that within 4 Å whose 1s level the defect moves most, up or down. In, Ga and Zn count as bonded to O within 2.65, 2.35 and 2.5 Å, and to H within 2.45, 2.2 and 2.25, and H to O within 1.3.", "film's_making": "The film is modelled by 8 cubic, periodic and stoichiometric cells of 174 atoms, with no surface and no hydrogen of their own. A learned potential cooled each from a melt, at 10 K/ps from 1,900 to 700 K, at no pressure. r²SCAN relaxed the cells to zero pressure, though a cube keeps a shear stress of about 1 GPa, and aged them: it put a vacancy (neutral, and +2) or a proton at each O, or a hydride beside each metal atom, relaxed, undid that and relaxed again, and kept any form that was over 0.04 eV lower with no O–O or metal–metal bond. A wider search can still find lower ones. A sputtered or ALD film isn't made so, and its structure may differ.", "known_errors": "Against PySCF's r²SCAN with all electrons in 11 small molecules, the gradients at In, Ga and Zn were on average 10 to 12% too small with the usual potentials, and 2 to 4% with semicore ones, which free the next s and p shells. With either they were about 4% too small at O, and 3% too large at H. In four cells of amorphous InGaZnO₄, semicore potentials raised In's by 10%, Ga's by 9% and Zn's by 4%. No value here is corrected for that. In five defects' cells with the usual potentials, a cutoff of 600 eV or four k-points moved an element's in r²SCAN by under 1% on average. No larger cell was tried, and no second code has repeated a film.", "lab_check": "Against seven measured couplings of Zn, Ga and O in crystalline oxides and hydroxides, r²SCAN's median miss was 20%, which misses our bar of 15%, LAK's 20% and HSE06's 18%. r²SCAN's were 20 to 26% too small at three Ga, 43% at the one Zn, and up to 17% too large at three O. With semicore potentials, which we tried afterwards, its median miss was 18%. We found none at In or H, or in a film.", "series": "Quadrupole couplings: pairs of H in oxygen vacancies in amorphous In–Ga–Zn oxide (In:Ga:Zn = 3:2:1)", "cell": {"name": "cell 7, site 80", "atoms_with_no_defect": "In36 Ga24 Zn12 O102", "side_Å": 13.07, "film's_density_g/cm³": 6.15}, "charge": "+2", "hydrogen_is": "one H on metal and a hydroxyl", "metals_about_the_vacant_site_in_the_perfect_film": "In2Ga2", "atoms_within_4_Å_of_the_defect_or_described_below,_by_their_numbers_in_this_cell,_xyz_in_Å": "the vacant site: 1.33 2.31 -0.66; H 173: 0.00 0.00 0.00; H 174: 1.18 2.34 -0.55; O 90: -0.82 -0.02 -0.53; Ga 54: 1.64 3.75 0.15; O 120: 1.10 0.63 1.41; In 15: -1.09 2.16 -0.83; In 5: 1.99 1.34 -2.66; O 162: -1.12 -0.90 1.95; Ga 38: -2.10 -1.32 0.16; Ga 46: 2.75 0.55 0.70; Ga 39: 0.85 -1.30 2.16; O 84: 2.60 0.00 -1.14; O 170: 0.42 4.92 -0.68; O 143: 2.96 4.48 -0.97; O 126: 1.38 3.25 -3.27; O 163: -0.28 1.41 -2.74; O 98: 1.98 3.48 1.92; O 136: -1.18 2.59 1.19; In 23: -1.95 1.01 2.32; O 85: 4.24 1.51 0.42; O 150: 2.64 -1.44 1.17; O 108: 4.07 2.06 -2.43; In 6: -1.63 -0.30 -2.83; O 107: 1.59 -2.67 -1.49; O 155: -2.35 -1.91 -1.68; In 29: 1.69 5.24 -2.55; O 89: -3.48 -0.10 0.63; Ga 50: 2.95 -1.86 -0.69; Ga 57: 4.42 3.73 -1.73; O 144: -2.90 1.24 -1.91; In 4: 1.13 1.81 3.16; O 110: -2.09 -3.08 0.70; O 164: -2.17 3.88 -1.57; Ga 42: -0.08 2.70 -4.28; O 140: 0.31 -3.03 2.52", "nuclei": [{"nucleus": "²H of atom 173", "is": "a hydroxyl's H", "neighbours_(and_how_many_O_each_metal_has)": "nearest O at 0.974 and 1.90 Å; its O has Ga at 1.96 Å (5 O), In at 2.21 Å (5 O), In at 2.46 Å (6 O)", "C_Q_MHz": {"r²SCAN": 0.267, "LAK": 0.266, "HSE06": 0.268}, "η": {"r²SCAN": 0.09, "LAK": 0.09, "HSE06": 0.09}}, {"nucleus": "²H of atom 174", "is": "an H on metal", "neighbours_(and_how_many_O_each_metal_has)": "Ga at 1.64 Å (3 O), In at 2.29 Å (5 O); nearest O at 2.60 and 2.70 Å", "C_Q_MHz": {"r²SCAN": 0.057, "LAK": 0.059, "HSE06": 0.058}, "η": {"r²SCAN": 0.29, "LAK": 0.28, "HSE06": 0.3}}, {"nucleus": "¹⁷O of atom 90", "is": "a hydroxyl's O", "neighbours_(and_how_many_O_each_metal_has)": "Ga at 1.96 Å (5 O), In at 2.21 Å (5 O), In at 2.46 Å (6 O); H at 0.974 Å", "from_the_defect_Å": 0.97, "in_the_perfect_film": "Ga at 1.85 Å (5 O), In at 2.11 Å (6 O), In at 2.20 Å (6 O)", "moved_from_there_Å": 0.21, "in_the_perfect_film_in_r²SCAN": {"C_Q_MHz": -3.79, "η": 0.78}, "C_Q_MHz": {"r²SCAN": -5.93, "LAK": -6.13, "HSE06": -5.94}, "η": {"r²SCAN": 0.88, "LAK": 0.79, "HSE06": 0.91}}, {"nucleus": "⁷¹Ga of atom 54", "is": "the nearest metal to an H on metal", "neighbours": "O at 1.83, 1.88 and 1.89 Å; H at 1.64 Å; nearest metal In at 3.08 Å", "from_the_defect_Å": 1.64, "in_the_perfect_film": "O at 1.82, 1.86, 1.88 and 1.88 Å; nearest metal Ga at 2.93 Å", "moved_from_there_Å": 0.23, "in_the_perfect_film_in_r²SCAN": {"C_Q_MHz": -20.8, "η": 0.17}, "C_Q_MHz": {"r²SCAN": -17.9, "LAK": -18.0, "HSE06": -19.0}, "η": {"r²SCAN": 0.6, "LAK": 0.61, "HSE06": 0.58}}], "other_atoms_within_4_Å": {"columns": "the atom (and its neighbours), its distance from the defect in Å, C_Q in MHz in the perfect film in r²SCAN, the same here in r²SCAN, LAK and HSE06, and η here in r²SCAN", "rows": ["O 120 (InGa2) 1.90 6.07 4.50 4.31 4.60 0.27", "In 15 (5 O and 1 H, was 6 O) 2.29 -199 294 292 309 0.76", "In 5 (5 O, was 6 O) 2.33 -162 -209 -208 -222 0.59", "O 162 (In2Ga2) 2.43 -2.23 -2.12 -2.05 -2.17 0.75", "Ga 38 (5 O) 2.49 -26.9 -18.5 -18.5 -19.4 0.69", "Ga 46 (4 O) 2.64 -25.9 -38.3 -38.6 -40.2 0.58", "Ga 39 (5 O) 2.66 11.8 -18.3 -18.5 -19.1 0.43", "O 84 (In2Ga2) 2.68 3.10 3.64 3.43 3.75 0.75", "O 170 (InGa2) 2.70 4.35 4.15 3.85 4.39 0.49", "O 143 (InGa2) 2.73 4.28 4.32 4.01 4.50 0.77", "O 126 (In2Ga) 2.78 5.88 6.14 5.79 6.34 0.13", "O 163 (In3Ga) 2.78 -1.16 1.36 1.24 1.47 0.87", "O 98 (In2Ga) 2.84 5.93 5.81 5.49 5.98 0.64", "O 136 (In3) 2.94 5.64 5.77 5.37 6.05 0.33", "In 23 (6 O) 3.20 229 220 218 231 0.85", "O 85 (InGaZn) 3.21 4.45 4.35 4.15 4.52 0.87", "O 150 (InGa3, was InGa2) 3.23 5.37 1.41 -1.32 1.48 0.96", "O 108 (In2GaZn) 3.27 2.23 2.18 2.13 2.21 0.90", "In 6 (6 O) 3.28 138 216 215 225 0.19", "O 107 (InGaZn) 3.45 5.00 4.58 4.20 4.82 0.89", "O 155 (In3Ga) 3.46 2.70 2.82 2.58 3.03 0.68", "In 29 (6 O) 3.51 166 159 158 166 0.53", "O 89 (In2GaZn) 3.54 3.22 2.98 2.75 3.12 0.62", "Ga 50 (4 O) 3.55 22.7 -33.7 -33.9 -35.3 0.18", "Ga 57 (4 O) 3.57 18.7 17.4 17.4 18.0 0.18", "O 144 (In2GaZn) 3.68 -3.01 -2.19 -2.07 -2.26 0.73", "In 4 (6 O) 3.75 -324 228 225 241 0.97", "O 110 (In2Ga) 3.78 5.64 5.61 5.18 5.89 0.50", "O 164 (In2Ga2) 3.82 -2.89 -3.04 -2.90 -3.18 0.54", "Ga 42 (5 O) 3.91 8.4 -10.8 -10.9 -11.4 0.32", "O 140 (In2Ga) 3.95 5.16 -5.58 -5.17 -5.84 0.95"]}, "run_times": ["r²SCAN ground state, with core levels and field gradients, in VASP, 2 runs (174 to 175 atoms): 472 to 1,096 s each on 16 vCPUs (AMD EPYC, Intel Xeon).", "LAK ground state, with core levels and field gradients, in VASP (175 atoms): 1,245 s on 16 vCPUs (AMD EPYC).", "HSE06 ground state, with core levels and field gradients, in VASP (175 atoms): 3,228 s on 16 vCPUs (Intel Xeon)."]}